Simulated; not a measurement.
{"formula": "Yb2WO6", "space_group": "P2/c", "property": "effective masses", "method": {"name": "r²SCAN without spin–orbit coupling or phonons, as the bare bands' conductivity masses, averaged over each edge's carriers at 300 K", "program": "The DFT code and BoltzTraP2 26.3.1"}, "notes": ["A carrier's mass is the harmonic mean over directions.", "The distance to the next band is the least at one k-point, among the states within 0.1 eV of the edge.", "A density-of-states mass is that of one band with both spins which would hold as many carriers.", "Spin–orbit coupling on its heavy atoms can change the masses markedly.", "The moments are held in their order, which a real crystal may have lost at 300 K. Another order, even of nearly the same energy, can halve or double a heavy mass.", "Values are capped at 50 mₑ. A heavier mass is only rough, and the interpolation's noise can make it far too light.", "Coordinates of k are in the reciprocal axes of the conventional cell.", "The remaining notes are on the crystal's structure and ground state.", "r²SCAN binds trivalent Yb too weakly, by about 0.6 eV for each Yb atom beyond its usual error, and divalent YbCl₂ by 0.4, in our tests against measurement. It also puts Yb's filled 4f levels too high, which narrows the gap of a compound of divalent Yb or closes it.", "The ground state's band edges weren't searched for again with spin–orbit coupling, so its gap with that may be too wide. The ground state's two gaps alone don't show whether spin–orbit coupling has inverted the bands.", "Beside the open 4f shell of trivalent Ce, Eu or Yb, the gap in r²SCAN usually opens at the 4f levels, and was 4 to 8 times too narrow in our tests on five oxides.", "With spin–orbit coupling a gap in r²SCAN is usually too narrow, unless the bands are inverted, so it needn't be nearer the real one than the gap without.", "r²SCAN can choose the wrong magnetic order, or give one to a crystal that really has none."], "caution": "Some of these results are doubtful; see the notes after them.", "values": {"electron_mass_mₑ": "over 50", "electron_masses_by_direction_mₑ": {"at 5° from a": 42, "along b": "over 50", "at 5° from the normal to the ab plane": "over 50"}, "electron_density_of_states_mass_mₑ": 13, "effective_density_of_conduction_states_at_300_K_per_cm3": 1.2e+21, "conduction_bottom_at": "zone-boundary point k = (0, 0.5, 0)", "distance_to_the_next_conduction_band_of_its_spin_eV": 0.0, "distance_to_the_conduction_bottom_of_the_other_spin_eV": 2.47, "hole_mass_mₑ": 11, "hole_masses_by_direction_mₑ": {"at 9° from [10−1]": 5.7, "along b": 16, "at 20° from the normal to the bc plane": 23}, "hole_density_of_states_mass_mₑ": 5.7, "effective_density_of_valence_states_at_300_K_per_cm3": 3.4e+20, "valence_top_at": "Γ", "distance_to_the_next_valence_band_of_its_spin_eV": 0.0, "distance_to_the_valence_top_of_the_other_spin_eV": 0.48}, "structure": {"cell": {"a": 7.527, "b": 5.268, "c": 11.254, "beta": 104.85}, "sites": [["Yb", "2e", 0, 0.1819, 0.25], ["Yb", "2f", 0.5, 0.2371, 0.25], ["Yb", "4g", 0.3019, 0.309, 0.9218], ["W", "4g", 0.2185, 0.2486, 0.6113], ["O", "4g", 0.0144, 0.1408, 0.8903], ["O", "4g", 0.132, 0.3526, 0.4495], ["O", "4g", 0.2121, 0.4856, 0.2292], ["O", "4g", 0.2827, 0.0338, 0.7711], ["O", "4g", 0.3548, 0.0196, 0.07], ["O", "4g", 0.4377, 0.4686, 0.6026]], "relaxed_in": "r²SCAN", "starting_structure": "a calculated one from the Materials Project"}, "ground_state": {"method": "r²SCAN", "program": "dft", "energy_above_hull_meV_per_atom": 0, "magnetic_order": "ferromagnetic", "kind_of_order_is_decided_in_this_method": false}, "notes_on_the_results": {"notes": ["Electrons, whose edge lies at the zone-boundary point k = (0, 0.5, 0): 42.3 mₑ at 5° from a, 71 along b and 170 at 5° from the normal to the ab plane, with a harmonic mean of 69. Their density-of-states mass, that of one band with both spins which would hold as many carriers as all their valleys do, is 13.5 mₑ. At the edge's own wavevector, the next band of its spin lies 0.02 eV higher. Among the states within 0.1 eV of the edge, that vertical distance falls to zero. The other spin's edge lies about 2.47 eV higher.", "The gap of these bands, 0.52 eV, is well under HSE06's, 4.42, so their edges may be other states than the real ones, or have other shapes.", "The remaining notes are on the crystal's structure and ground state.", "Learned potentials relaxed some other structures of this formula and put them higher, and DFT didn't calculate them, so one may still be lower.", "The magnetic order is undecided, since the lowest states are too close to rank with confidence.", "The gap depends on the order: in r²SCAN and on the same k-points, another state, with opposed spins and no net moment, has a gap that is 0.06 eV wider."], "on_the_method": {"known_error": "We have no test on magnets or on bands as narrow as its electrons' and holes', whose masses depend strongly on the functional, and whose real carriers often hop as small polarons."}}, "run_times": {"this_property": ["r²SCAN single point with band energies, 7 runs (36 atoms, 96 k-points, spin-polarised): from 53 s (bands at 12 k-points) to 2.6 min (bands at 171 k-points) on 16 vCPUs, summing to 14 min.", "BoltzTraP2, band interpolation and Boltzmann transport (36 atoms, 25 bands, 182 irreducible k-points): 9 s on 4 vCPUs (AMD EPYC).", "Together these used 3.8 vCPU-hours."]}}